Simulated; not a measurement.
{"material": "amorphous SiO₂/largely crystalline HfO₂ with an oxide layer of 75% Th and 25% Mo", "family": "dipole layers between amorphous silica and largely crystalline hafnia", "design": {"dopant": "Mo", "codopant": "Th", "share": 75}, "added_cations_1e14_per_cm2": {"Mo": 1.81, "Th": 5.44}, "method": "Learned potentials made this structure. NEP89 quenched the two films, and PET-MAD relaxed them, and then, with every mass set to 25 u, melted the middle of the stack at 5000 K, held it at 3200 K for 4.5 ps, cooled it to 1400 K in 9 ps and then to 100 K, and relaxed it. r²SCAN in our DFT code at 500 eV (PAW, Γ point, dipole correction) then relaxed it for up to 12 steps, towards 0.12 eV/Å. Atoms tagged 0 stayed where the potentials put them, and those tagged 2 moved as one body. The undoped stacks' and crystalline oxides' values were calculated beforehand in our DFT code, with the same PAW files. A threshold shift is the vacuum step of a blank, which is the same stack with a layer of HfO₂, less this stack's.", "check_against_measurements": {"summary": "This method missed its check against measured shifts twice. At first, against the stack with no layer, only three of La, Al, Y, Mg and Sc had the right sign, where four were asked. The blank was brought in after that, and Ti, Ta, Sr and three lanthanides were tried, the last with Y standing in for them in the melt. Differences between layers were then 0.32 V off (root mean square), where 0.25 was allowed and predicting no change gives 0.44. Against the blank, ten of the 11 shifts were too negative, and two of the three measured as positive weren't reproduced. The most negative shift was about twice the largest reported for it, and for the four new elements with negative measured shifts, differences were no better than predicting none. So the check supports a large change's direction, and not its size. Most measured doses are unknown, and two values are inferred from abstracts. The other elements, and the gap, thickness and energy, are unchecked.", "properties": {"threshold shift": {"bar": "missed, with differences between layers 0.32 V off, where 0.25 was allowed and predicting no change gives 0.44, and two of three measured positive shifts not reproduced", "least_change_taken_as_resolved": "0.75 V"}}}, "limits": "There is no silicon channel, gate metal or fixed charge, and the layer was put at the interface by hand. The potentials have no explicit long-range electrostatics. PET-MAD's energies favour large dipoles more than r²SCAN's do, so it probably exaggerates differences between layers. The slab's free faces can set its gap. The melt's height is fixed by an assumed volume for each oxide, which the added thickness mostly repeats.", "zero_of_the_shifts": "The blank only adds HfO₂ to HfO₂, which should shift nothing, yet its vacuum step lies 0.26 ± 0.05 V from that of the stack with no layer, for an unknown cause. So the zero of these shifts is unsure by about that much, and those from the blank were mostly more negative than the measured ones.", "cells": 125, "threshold_shift_V": {"mean": -0.302, "standard_error": 0.068}, "added_thickness_angstrom": {"mean": 3.483, "standard_error": 0.023}, "slab_gap_r2SCAN_plus_HSE06_opening_eV": {"mean": 3.65, "standard_error": 0.053}, "energy_per_cation_from_crystalline_oxide_eV": {"mean": 0.41, "standard_error": 0.034}, "single_cells_shifts_V": [0.13, 0.04, 0.15, -0.43, -0.92, 0.37, -0.38, -1.01, -1.02, -1.14, 0.03, 0.58, -0.15, -0.73, -0.59, -0.35, -0.24, -1.28, -1.4, 1.11, -0.69, 0.7, 0.01, -0.42, 1.23, -0.47, 0.23, -0.37, -0.15, -0.98, 0.35, -1.1, -1.62, 0.09, 1.1, -2.25, -0.49, 1.18, -1.02, -0.22, 0.86, -0.79, 0.11, 0.11, -1.04, 1.25, -0.09, 1.41, 0.3, 0.06, -0.67, 0.15, -1.06, -0.54, -0.15, -1.04, -0.53, -0.17, -0.14, -0.2, -0.22, 0.77, -0.22, -1.73, 0.48, -0.13, -0.92, -2.3, -0.95, -0.4, 1.32, -0.55, -0.57, 0.18, -0.61, -0.81, -1.03, -0.79, -0.37, -0.37, -0.7, 0.16, 0.08, -0.31, 0.27, 0.39, -0.52, -0.25, -1.09, -1.27, -0.25, 0.41, -1.49, -0.47, -0.42, -0.93, -1.76, -1.59, -1.2, -0.32, 0.64, 0.65, 0.09, 0.72, 0.22, 0.13, -0.43, -0.48, -0.63, -1.1, -0.23, 0.99, 0.22, -0.2, 0.13, -1.8, -0.91, -0.82, 1.47, 0.44, -0.47, -1.53, -0.21, -0.08, 0.15], "report": "Means over 125 cells, each ± its standard error. Learned potentials melted, quenched and relaxed them, and r²SCAN relaxed their middles further.\nLeft out: 2 because the gap was under 0.2 eV; 1 because an atom of the melt reached an outer face.\nThreshold shift from the blank: −0.30 ± 0.07 V. Single cells scatter by 0.76 V, with quartiles of −0.81, −0.31 and +0.15 V.\nThat is a dipole of −0.11 ± 0.02 D for each added cation, counted positive where the hafnia's side is positive.\nFrom the stack with no layer, the shift would be −0.03 ± 0.08 V. The check against measurements didn't settle which zero is better.\nFormal ionic charges on the same atoms, with no electronic screening, would give −0.38 ± 0.37 V from the blank.\nIn 4 of the cells, HSE06 at fixed atoms moves the shift by −0.01 ± 0.01 V. That isn't included.\nNo measured shift was compared for Mo.\nNo measured shift was compared for Th.\nMo: effective coordination number 4.2, with Mo–O bonds of 1.80 Å. Of its oxygens, 16% also bind Si and 35% Hf. Its depths have a standard deviation of 1.6 Å.\nTh: effective coordination number 5.7, with Th–O bonds of 2.34 Å. Of its oxygens, 33% also bind Si and 54% Hf. Its depths have a standard deviation of 2.2 Å.\nAgainst the stack with no layer, Si–O–Si bridges change by −1.6 ± 0.2 a cell, and oxygens on just one Si by +3.4 ± 0.4. Against the blank, whose HfO₂ itself opens about two bridges, they change by +0.4 ± 0.2 and −0.7 ± 0.3.\nThickness added to the stack with no layer: +3.48 ± 0.02 Å. The melt was held 3.50 Å taller, by an assumed 48.2 Å³ for each added cation with its oxygen, so this thickness mostly repeats an input.\nGap of the whole slab: 3.65 ± 0.05 eV, against 5.09 in the blank. It is r²SCAN's mean of 2.57 eV, plus the 1.08 eV that HSE06 adds in 4 of the cells.\nIn r²SCAN the highest filled state lies 94% on O, with 34% in the two unmelted outer layers. In r²SCAN the lowest empty state lies 56% on Mo, 39% on O, with 1% in the two unmelted outer layers. A state's shares are as our DFT code divides it among the atoms, and another division would give other shares.\nEnergy to take in a cation from MoO₃ (space group 52, relaxed in r²SCAN in VASP) and ThO₂ (space group 225, relaxed in r²SCAN in VASP): +0.41 ± 0.03 eV. It includes what the fast quench leaves in the glass.\nr²SCAN's root mean square force on the melted atoms was 0.23 eV/Å before it relaxed them. The largest force left in a cell has a median of 0.12 eV/Å, and is at most 1.55.", "run_times": ["melt and quench of 2 cells with the learned potential PET-MAD, 64 runs (170 atoms): 2,316 to 6,025 s each on 4 vCPUs (AMD EPYC, Intel Xeon).", "r²SCAN relaxation in our DFT code, 127 runs (170 atoms): 137 to 1,621 s each on 16 vCPUs (AMD EPYC, Intel Xeon).", "HSE06 single point in our DFT code, 4 runs (170 atoms): 528 to 2,302 s each on 16 vCPUs (AMD EPYC, Intel Xeon)."]}